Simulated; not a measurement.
{"formula": "Li2ScCl5", "space_group": "Cmcm", "property": "refractive index and optical absorption", "method": {"name": "r²SCAN by independent particles, moved to HSE06's gap, without excitons, local fields, phonons or spin–orbit coupling", "program": "dft", "known_error": "In our tests on 54 crystals with direct gaps over 1.2 eV, it missed the refractive index measured below the gap by 3% on average, while Abbe numbers were about a quarter too high, and absorption near the edge was often only half the measured."}, "notes": ["The onsets rest on HSE06's gap, which is too narrow in such halides, and leave out excitons, which lower a real edge and so take back part of that error. In our tests on five, that gap lay from 1.5 eV under the measured edge of absorption to 0.3 above it.", "The remaining notes are on the crystal's structure and ground state.", "The gap of a halide in r²SCAN is typically 25 to 35% too narrow, by our tests."], "values": {"refractive_index_at_long_wavelengths": 1.72, "electronic_permittivity": 2.95, "refractive_index_at_589_nm": 1.75, "refractive_index_at_589_nm_by_polarisation": {"along a": 1.72, "along b": 1.75, "along c": 1.78}, "birefringence_at_long_wavelengths": 0.053, "birefringence_at_589_nm": 0.059, "abbe_number": 32, "onset_of_direct_absorption_at_1_per_μm_eV": 5.21, "onset_above_band_gap_eV": 0.36, "onset_of_direct_absorption_at_10_per_μm_eV": 5.46, "direct_absorption_at_589_nm_per_μm": 0, "efficiency_of_an_ideal_solar_cell_0.5_μm_thick_by_direct_absorption_percent": 0.0}, "structure": {"cell": {"a": 4.955, "b": 12.298, "c": 12.455}, "sites": [["Li", "8f", 0, 0.1439, 0.0497], ["Sc", "4c", 0, 0.8041, 0.25], ["Cl", "4c", 0, 0.2682, 0.25], ["Cl", "8f", 0, 0.05, 0.6196], ["Cl", "8f", 0, 0.3217, 0.5882]], "relaxed_in": "r²SCAN", "starting_structure": "a calculated one from the Alexandria database"}, "ground_state": {"method": "r²SCAN", "program": "dft", "energy_above_hull_meV_per_atom": 56, "magnetic_order": "none"}, "notes_on_the_results": {"notes": ["Every transition is moved up by 1.12 eV, which makes the least direct gap 5.01 eV, as in HSE06. The band gap in HSE06 is 4.86 eV, and without phonons nothing is absorbed between the two.", "The transition across r²SCAN's least direct gap, at Γ, is weak: its Kane energy 2|p|²/m is 0.04 eV, as a mean over polarisations (0.12 along a, 0.00 along b and 0.00 along c). That is summed over the 2 transitions within about 0.03 eV of the lowest. The first transition at that point whose mean Kane energy is 1 eV or more lies 0.74 eV higher.", "Some polarisation reaches 1 per μm at 5.10 eV, and at 5.25 eV all of them do, a spread of 0.16 eV. By axis, it is first reached at 5.10 eV along a, 5.25 eV along b and 5.19 eV along c.", "Up to 12 eV, the mean ε₂, smoothed by 0.1 eV, has peaks of 3.6 at 5.8 eV, 2.2 at 7.4 eV and 2.0 at 8.9 eV."]}, "run_times": {"this_property": ["HSE06 single point with band energies (16 atoms, 24 k-points, bands at 7 k-points): 23 s on 16 vCPUs (Intel Xeon).", "r²SCAN single point with independent-particle optics (16 atoms, 48 k-points, 24-point k-mesh for the optics, 132 bands, k·p interpolation between the k-points): 2.0 min on 4 vCPUs (Intel Xeon).", "r²SCAN single point with independent-particle optics (16 atoms, 48 k-points, 1 k-point for the optics, 46 empty bands): 32 s on 4 vCPUs (Intel Xeon).", "Together these used 16 vCPU-minutes."]}}